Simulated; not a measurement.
{"formula": "BaGe4O9", "space_group": "P321", "property": "lattice thermal conductivity", "of": {"temperature_K": 300}, "method": {"name": "the phonons' Boltzmann equation with three-phonon, four-phonon and isotope scattering, and wave-like tunnelling between branches, on forces from r²SCAN", "program": "The DFT code, phono3py 4.13 and FourPhonon 1.3, with our own scripts for the force constants", "known_error": "In our test of r²SCAN near 300 K on 44 crystals that are bonded in three dimensions, it lay typically 13% above single crystals' measured values and 50% above polycrystals', and one in ten was off by a factor of 2."}, "notes": ["The crystal is taken as perfectly ordered, and any mixing of its elements on one kind of site, as in a solid solution, would usually lower the conductivity, and greatly if their masses differ widely.", "The conductivity is a mean over directions, for the perfect lattice as it is at 0 K, whether or not that survives to this temperature.", "The force constants were fitted to the forces in 48 randomly displaced supercells, with Born charges found by perturbation theory with r²SCAN.", "The strongest bonds set the cubic forces' share, which says little of a loosely held atom.", "The carriers' medians are weighted by the heat that each mode carries, and that of the free path needn't be the product of the other two. These medians follow whichever modes still carry the heat, so more scattering can raise them.", "The carriers' speed along a direction is only its part that way, and the figures that name no direction are of the mean.", "Branches are counted from the lowest at each wavevector.", "The phonons' mesh has 81 wavevectors, and a listed mode's share of the heat is that of all its equivalent wavevectors together. The modes nearest Γ also stand for the longer waves that the mesh misses, so their shares, and those of the lowest frequencies, depend on the mesh.", "Tunnelling between branches is in the conductivity, and is left out of the shares of the heat and of the medians. Tunnelling isn't calculated again for any figure in grains, with one isotope or without four-phonon scattering.", "The grains' walls are taken to scatter every phonon.", "Wavevectors q are in the reciprocal axes of the conventional cell.", "The remaining notes are on the crystal's structure and ground state.", "The gap in r²SCAN is typically 20 to 30% too narrow, by our tests."], "structure": {"cell": {"a": 11.649, "c": 4.755}, "sites": [["Ba", "3e", 0.332, 0, 0], ["Ge", "1a", 0, 0, 0], ["Ge", "2d", "1/3", "2/3", 0.1011], ["Ge", "3f", 0.821, 0, 0.5], ["Ge", "6g", 0.1498, 0.6625, 0.5916], ["O", "3f", 0.5179, 0, 0.5], ["O", "6g", 0.0636, 0.1518, 0.2352], ["O", "6g", 0.1115, 0.7868, 0.6916], ["O", "6g", 0.182, 0.5885, 0.8752], ["O", "6g", 0.2502, 0.5137, 0.3256]], "relaxed_in": "r²SCAN", "starting_structure": "a calculated one from the Materials Project"}, "values": {"conductivity_W_per_m_K": 3.4, "conductivity_by_axis_W_per_m_K": {"a": 2.0, "b": 2.0, "c": 6.1}, "isotopically_pure_conductivity_W_per_m_K": 3.4, "conductivity_in_100_nm_grains_W_per_m_K": 2.6, "lattice_thermal_diffusivity_mm2_per_s": 1.5, "isochoric_heat_capacity_MJ_per_m3_K": 2.23, "heat_carriers": {"median_free_path_nm": 27, "median_speed_km_per_s": 2.3, "median_lifetime_ps": 8.7, "percent_of_heat_capacity_that_carries_half_the_heat": 0.87}, "heat_carriers_along_the_best_direction": {"median_speed_km_per_s": 1.8, "median_lifetime_ps": 7.4, "percent_of_heat_capacity_that_carries_half_the_heat": 1.5}, "heat_carriers_along_the_worst_direction": {"median_speed_km_per_s": 1.8, "median_lifetime_ps": 12, "percent_of_heat_capacity_that_carries_half_the_heat": 0.24}, "frequency_below_which_heat_is_carried_cm-1": {"50%": 59, "90%": 280}, "percent_of_heat_by_frequency_cm-1": {"0 to 50": 41, "50 to 100": 27, "100 to 150": 10, "150 to 200": 4, "200 to 250": 4, "250 to 300": 6, "300 to 350": 4, "over 350": 4}, "percent_of_heat_by_branch": {"1": 16, "2": 20, "3": 11, "4": 2, "5": 1, "6": 8, "7 to 126": 42}, "modes_that_carry_the_most_heat": [{"branch": 3, "at": "q = (0, 0, 1/9)", "equivalent_wavevectors": 2, "frequency_cm-1": 45, "speed_km_per_s": 5.1, "lifetime_ps": 43, "percent_of_heat": 9.9}, {"branch": 6, "at": "q = (1/3, 0, 0)", "equivalent_wavevectors": 6, "frequency_cm-1": 60, "speed_km_per_s": 4.1, "lifetime_ps": 8.8, "percent_of_heat": 6.0}, {"branch": 2, "at": "q = (1/3, 0, 0)", "equivalent_wavevectors": 6, "frequency_cm-1": 32, "speed_km_per_s": 2.8, "lifetime_ps": 17, "percent_of_heat": 5.5}, {"branch": 2, "at": "q = (1/3, 0, 1/9)", "equivalent_wavevectors": 6, "frequency_cm-1": 41, "speed_km_per_s": 2.5, "lifetime_ps": 22, "percent_of_heat": 4.3}, {"branch": 1, "at": "q = (1/3, 0, 1/9)", "equivalent_wavevectors": 6, "frequency_cm-1": 38, "speed_km_per_s": 2.6, "lifetime_ps": 18, "percent_of_heat": 4.0}, {"branch": 1, "at": "q = (0, 0, 1/9)", "equivalent_wavevectors": 2, "frequency_cm-1": 23, "speed_km_per_s": 3.0, "lifetime_ps": 44, "percent_of_heat": 3.5}, {"branch": 8, "at": "q = (1/3, 0, 1/9)", "equivalent_wavevectors": 6, "frequency_cm-1": 76, "speed_km_per_s": 3.8, "lifetime_ps": 7.5, "percent_of_heat": 3.4}, {"branch": 2, "at": "q = (0, 1/3, 1/9)", "equivalent_wavevectors": 6, "frequency_cm-1": 40, "speed_km_per_s": 2.3, "lifetime_ps": 20, "percent_of_heat": 3.3}], "heat_capacity_weighted_anharmonic_linewidth_percent_of_frequency": 1.4, "cubic_forces_at_classical_thermal_displacements_percent_of_harmonic": 14, "four_phonon_percent_of_heat_carrying_phonons_scattering": 10, "tunnelling_percent_of_conductivity": 16}, "ground_state": {"method": "r²SCAN", "program": "dft", "energy_above_hull_meV_per_atom": 0, "magnetic_order": "none"}, "notes_on_the_results": {"notes": ["The conductivity would be 10% higher without four-phonon scattering, and 1% lower in the relaxation-time approximation.", "Our own correction for the longest sound waves, which phono3py's mesh samples poorly, gives 14% of the conductivity.", "A separate calculation of its harmonic spectrum, by frozen waves, found no imaginary mode at its own wavevectors."]}, "run_times": {"this_property": ["Drawing of randomly displaced supercells: 4 s on 4 vCPUs (AMD EPYC).", "r²SCAN single point, 50 runs: from 11 s (126 atoms, 2 k-points) to 61 s (210 atoms, 1 k-point) on 16 vCPUs, summing to 24 min.", "r²SCAN single point, 2 runs (126 atoms, 1 k-point): 19 to 20 s each on 4 vCPUs (AMD EPYC).", "r²SCAN DFPT permittivity and Born charges with their ground state (42 atoms, 20 k-points, 20-point k-mesh for the density and further k-points of its own for the field's response): 69 s on 16 vCPUs (AMD EPYC).", "phono3py and FourPhonon, phonon Boltzmann transport with three-phonon scattering and randomly sampled four-phonon processes, after a fit of force constants to given forces (42 atoms, 81 three-phonon q-points): 9.2 min on 16 vCPUs (Intel Xeon).", "Together these used 9.2 vCPU-hours."]}}